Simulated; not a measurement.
{"formula": "C6H20I4N2O2Pb", "space_group": "P2_1/c", "property": "electric field gradients and quadrupole couplings", "method": {"name": "r²SCAN+rVV10", "program": "dft", "known_error": "In our tests on 74 crystals, 83 quadrupole couplings of various elements lay typically 10% from the measured ones, and within 25% four times in five, though small ones can be far off."}, "notes": ["The gradients are for atoms at rest. Vzz is the tensor's principal value of largest size. A coupling is the size of eQVzz/h, for the isotope's tabulated quadrupole moment Q (Stone, IAEA, INDC(NDS)-0833, 2021). A site's number counts its element's sites in the structure's order.", "Spin–orbit coupling is left out, which can move the gradients at and beside Pb and I. In our tests it moved some heavy elements' by next to nothing, and Bi's in Bi₂Se₃ by over half.", "We haven't compared a gradient at Pb with measurement, so the known error doesn't cover it.", "Our tests had no ²H, and no ¹⁴N in a molecule. Where water or a CH₃, NH₃ or NH₄ group turns, a measured coupling is an average, and can be far smaller.", "The remaining notes are on the crystal's structure and ground state.", "The gap in r²SCAN+rVV10 is typically 20 to 30% too narrow, by our tests.", "With spin–orbit coupling a gap in r²SCAN+rVV10 is usually too narrow, so it needn't be nearer the real one than the gap without."], "caution": "Some of these results are doubtful; see the notes after them.", "structure": {"cell": {"a": 10.587, "b": 9.159, "c": 9.081, "beta": 94.34}, "sites": [["N", "4e", 0.2559, 0.0645, 0.6044], ["H", "4e", 0.2009, -0.0063, 0.6597], ["H", "4e", 0.1953, 0.5099, 0.8918], ["H", "4e", 0.2096, 0.1627, 0.5924], ["H", "4e", 0.2918, 0.7216, 0.0221], ["H", "4e", 0.3406, 0.0843, 0.6672], ["H", "4e", 0.3203, 0.7059, 0.7533], ["H", "4e", 0.3405, 0.0862, 0.4055], ["H", "4e", 0.436, 0.6268, 0.0608], ["H", "4e", 0.4404, 0.6936, 0.3553], ["H", "4e", 0.46, 0.5564, 0.6939], ["Pb", "2a", 0, 0, 0], ["C", "4e", 0.2848, 0.0038, 0.4581], ["C", "4e", 0.3549, 0.6396, 0.9796], ["C", "4e", 0.4, 0.6976, 0.8365], ["O", "4e", 0.4959, 0.6064, 0.7819], ["I", "4e", 0.0274, 0.7157, 0.2183], ["I", "4e", 0.2952, 0.0649, 0.0134]], "relaxed_in": "r²SCAN+rVV10", "starting_structure": "a measured one from the Crystallography Open Database"}, "values": {"sites": {"N": {"Vzz_1e21_V_per_m2": -1.58, "asymmetry": 0.98, "isotope": "14N", "quadrupole_coupling_size_MHz": 0.782, "highest_NQR_line_MHz": 0.778}, "H1": {"Vzz_1e21_V_per_m2": 3.03, "asymmetry": 0.03, "isotope": "2H", "quadrupole_coupling_size_MHz": 0.21, "highest_NQR_line_MHz": 0.159}, "H2": {"Vzz_1e21_V_per_m2": 2.66, "asymmetry": 0.08, "isotope": "2H", "quadrupole_coupling_size_MHz": 0.184, "highest_NQR_line_MHz": 0.141}, "H3": {"Vzz_1e21_V_per_m2": 3.1, "asymmetry": 0.03, "isotope": "2H", "quadrupole_coupling_size_MHz": 0.214, "highest_NQR_line_MHz": 0.162}, "H4": {"Vzz_1e21_V_per_m2": 2.68, "asymmetry": 0.02, "isotope": "2H", "quadrupole_coupling_size_MHz": 0.185, "highest_NQR_line_MHz": 0.14}, "H5": {"Vzz_1e21_V_per_m2": 2.42, "asymmetry": 0.01, "isotope": "2H", "quadrupole_coupling_size_MHz": 0.167, "highest_NQR_line_MHz": 0.126}, "H6": {"Vzz_1e21_V_per_m2": 2.66, "asymmetry": 0.07, "isotope": "2H", "quadrupole_coupling_size_MHz": 0.184, "highest_NQR_line_MHz": 0.141}, "H7": {"Vzz_1e21_V_per_m2": 2.68, "asymmetry": 0.07, "isotope": "2H", "quadrupole_coupling_size_MHz": 0.185, "highest_NQR_line_MHz": 0.142}, "H8": {"Vzz_1e21_V_per_m2": 2.69, "asymmetry": 0.03, "isotope": "2H", "quadrupole_coupling_size_MHz": 0.186, "highest_NQR_line_MHz": 0.141}, "H9": {"Vzz_1e21_V_per_m2": 2.68, "asymmetry": 0.06, "isotope": "2H", "quadrupole_coupling_size_MHz": 0.185, "highest_NQR_line_MHz": 0.142}, "H10": {"Vzz_1e21_V_per_m2": 3.85, "asymmetry": 0.16, "isotope": "2H", "quadrupole_coupling_size_MHz": 0.266, "highest_NQR_line_MHz": 0.21}, "Pb": {"Vzz_1e21_V_per_m2": -18.1, "asymmetry": 0.13}, "C1": {"Vzz_1e21_V_per_m2": 4.11, "asymmetry": 0.14}, "C2": {"Vzz_1e21_V_per_m2": 0.8, "asymmetry": 0.54}, "C3": {"Vzz_1e21_V_per_m2": 4.15, "asymmetry": 0.27}, "O": {"Vzz_1e21_V_per_m2": -17.1, "asymmetry": 0.83, "isotope": "17O", "quadrupole_coupling_size_MHz": 10.6, "highest_NQR_line_MHz": 2.88}, "I1": {"Vzz_1e21_V_per_m2": 32.0, "asymmetry": 0.33, "Vzz_axis": "at 70° to the line to its nearest atom, an H", "isotope": "127I", "quadrupole_coupling_size_MHz": 533, "highest_NQR_line_MHz": 157}, "I2": {"Vzz_1e21_V_per_m2": 19.2, "asymmetry": 0.16, "Vzz_axis": "at 49° to the line to its nearest atom, an H", "isotope": "127I", "quadrupole_coupling_size_MHz": 319, "highest_NQR_line_MHz": 95.1}}}, "ground_state": {"method": "r²SCAN+rVV10", "program": "dft", "energy_above_hull_meV_per_atom": 76, "magnetic_order": "none"}, "notes_on_the_results": {"notes": ["By Löwdin's projections, I1's p orbital along the axis of Vzz holds 1.63 electrons, and the two across it 1.92 each on average; I2's p orbital along the axis of Vzz holds 1.72 electrons, and the two across it 1.91 each on average. These counts move charge from anions to cations, so they compare only between sites with like neighbours, and to about 0.03 electron. In our tests such counts followed large changes of a gradient, but not always those of about 10%.", "Where the asymmetry is near 1, Vzz's sign and axis say little.", "The remaining notes are on the crystal's structure and ground state.", "The ground state's band edges weren't searched for again with spin–orbit coupling, so its gap with that may be too wide."]}, "run_times": {"this_property": ["r²SCAN+rVV10 single point with electric field gradients (70 atoms, 54 k-points): 29 s on 16 vCPUs (AMD EPYC).", "r²SCAN+rVV10 single point (70 atoms, 54 k-points): 52 s on 16 vCPUs (AMD EPYC).", "Together these used 22 vCPU-minutes."]}}